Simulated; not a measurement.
{"formula": "YNi", "space_group": "Pnma", "property": "relaxed structure and ground state", "method": {"name": "r²SCAN0", "program": "dft", "in_general": "The crystal is relaxed with density functional theory in a plane-wave PAW code, using r²SCAN0, a hybrid of r²SCAN with a quarter of exact exchange, with spin. DFT starts from a learned potential's guess (PET-MAD or PET-OMat) where that lies near the starting structure, and from the starting structure too where the guess goes far. A few collinear magnetic orders are tried wherever a moment survives, and the relaxation keeps the starting symmetry unless such an order lowers it. All this is at 0 K, for perfectly ordered crystals, without zero-point energy, spin–orbit coupling, a Hubbard U or long-range dispersion forces. Here r²SCAN relaxes each crystal first and searches its magnetic orders. r²SCAN0 then relaxes it again on a coarser k-mesh, and its energy is corrected to the usual mesh by the change that r²SCAN shows between the two. In HSE06, where we tested it, that leaves an error of about 2 meV per atom in an insulator, and up to 20 in a metal. Where both functionals give a crystal no moments and a gap of over 0.15 eV, and r²SCAN shows that the coarser mesh displaces its structure, that is corrected in the same way.", "caveats": ["Elemental Ni's magnetic order and energy are in doubt, since its d orbitals have several states. In our tests in HSE06, a ferromagnet of lower symmetry lay 0.05 eV per atom below the cubic one that was compared."]}, "notes": ["r²SCAN0 began from r²SCAN's result, and ran on a coarser k-mesh. Its energy is corrected to the usual mesh by the change that r²SCAN shows between the two, which in a metal leaves it uncertain by 5 to 20 meV per atom.", "Elemental Ni's magnetic order and energy are in doubt, since its d orbitals have several states. In our tests in HSE06, a ferromagnet of lower symmetry lay 0.05 eV per atom below the cubic one that was compared."], "values": {"volume_Å3_per_atom": 19.88, "density_g_per_cm3": 6.16, "formation_energy_eV_per_atom": -0.245, "band_gap_eV": 0.0, "magnetic_order": "none"}, "structure": {"cell": {"a": 6.99, "b": 4.191, "c": 5.43}, "sites": [["Y", "4c", 0.1812, 0.25, 0.1364], ["Ni", "4c", 0.0363, 0.25, 0.6256]], "relaxed_in": "r²SCAN0", "starting_structure": "a measured one from the Crystallography Open Database", "before_relaxation": {"space_group": "Pnma", "cell": {"a": 7.156, "b": 4.124, "c": 5.515}, "sites": [["Y", "4c", 0.1798, 0.25, 0.1325], ["Ni", "4c", 0.0357, 0.25, 0.6233]]}}, "measured": ["Measured at an unlisted temperature: a = 7.156 Å, b = 4.124 Å and c = 5.515 Å (Klepp and Parthé, Acta Crystallographica B 36, 3093, 1980; COD 2106095). The relaxed volume is 2.3% smaller. In the measured cell, the relaxed fractional coordinates put every atom within 0.03 Å of its measured place."], "notes_on_the_results": {"notes": ["Relaxed YNi: space group Pnma, 8 atoms in the primitive cell, 19.88 Å³ per atom, 6.16 g/cm³", "Neighbours: Y has 7 Ni at 2.84 to 2.95 Å and 8 Y (4 at 3.56, 2 at 3.61 and 2 at 3.71 Å). Ni has 2 Ni at 2.55 Å (110° apart) and 7 Y at 2.84 to 2.95 Å.", "Formation energy: −0.245 eV per atom, from hcp Y (space group P6_3/mmc, antiferromagnetic in the lowest state that our search found in r²SCAN0, unlike the real metal) and fcc Ni (space group Fm-3m, antiferromagnetic in the lowest state that our search found in r²SCAN0, unlike the real metal).", "Magnetism: no moments. No lower state with moments came from a search in r²SCAN, or from a start with high spins in r²SCAN0.", "r²SCAN had relaxed the crystal to 20.09 Å³ per atom.", "Band gap (r²SCAN0): none, so it is a metal."]}, "run_times": {"this_calculation": ["r²SCAN single point, 12 runs (8 atoms): from 9 s (200 k-points, light settings) to 27 s (200 k-points, spin-polarised, light settings) on 4 vCPUs (Intel Xeon), summing to 3.4 min.", "r²SCAN single point, 2 runs (16 atoms, 5×5×5 k-mesh, spin-polarised, light settings): 18 to 30 s each on 16 vCPUs.", "r²SCAN relaxation (8 atoms, 240 k-points, 5 steps): 7 s on 16 vCPUs (AMD EPYC).", "r²SCAN0 single point, 3 runs (8 atoms, 90 k-points): from 1.9 min to 3.9 min (spin-polarised) on 16 vCPUs, summing to 9.6 min.", "r²SCAN0 relaxation (8 atoms, 90 k-points, 7 steps): 5.1 min on 16 vCPUs (AMD EPYC).", "Together these used 4.4 vCPU-hours."]}}